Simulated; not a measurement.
{"material": "amorphous Si₀.₈Ga₀.₂O₁.₉ on InAs", "family": "amorphous insulators on silicon, germanium and other cubic channels", "design": {"channel": "InAs", "host": "Si", "guest": "Ga", "share": 0.2, "nitrogen": 0}, "what": "one periodic stack of amorphous Si₀.₈Ga₀.₂O₁.₉ and InAs(001), with two interfaces", "formula": "Ga12In48As40O126Si48", "method": "A stack is periodic, with two abrupt interfaces on InAs(001), and has no native oxide, interlayer, hydrogen or fixed charge. Both of the channel's faces end in In. The insulator has just enough extra anions to take the electrons of the faces' cut bonds. The insulator was melted and quenched between the faces by the learned potential PET-MAD, with every mass set to 25 u, under restraints that keep the channel whole, its back bonds free of anions, the anions apart and the film unpolarised. Then r²SCAN relaxed it for up to about eight steps at one k-point, with the channel's inner planes held, and lined up the two sides by the potentials at their atoms. The insulator's edges are medians over 6 cells of the glass alone, which PET-MAD quenched and r²SCAN relaxed. They are from PBE0 with 1/ε∞ of exact exchange, in one snapshot of PET-MAD's zero-point and 300 K vibrations. The channel's edges are HSE06's at r²SCAN's lattice, with the valence edge raised as spin–orbit coupling raises r²SCAN's. The code is our DFT code, but for the channel's lattice and spin–orbit shift and the glass's ε∞, which are VASP's.", "check_against_measurements": {"summary": "This method failed its check, against internal photoemission from one group on 12 channels and photoemission from seven groups on silicon. Between channels, a change in the insulator's conduction edge over the channel's valence edge was 0.68 eV off (root mean square), where 0.5 was allowed and predicting no change gives 0.70. A change of insulator was 0.69 eV off for electrons, against 0.64, and 0.87 for holes, against 0.92. Without silica, both were about twice as far off as predicting no change. Against internal photoemission, the conduction edges of insulators other than silica lay 0.5 eV too low on silicon, on average, and 0.5 eV too high on germanium. Barriers for holes were 0.7 eV too high on average, and Al₂O₃'s and HfO₂'s on silicon 0.9 to 2.3 eV too high. Nine of the alloy channels weren't compared, SiGe among them. The channel's gap, which the barrier for electrons subtracts, is unchecked, as are the density, the permittivity and the bonds.", "properties": {}}, "caveats": ["The potential feels no long-range field, and it sets where the ions near the interface end up, and so the interface's dipole. Melting eight pairs again in r²SCAN moved their mean barriers by up to 0.7 eV, and the standard errors leave that out.", "A stack has a gap if r²SCAN gives it over 0.3 eV at its one k-point. The others are averaged in, and the mean is unsound if they are the majority.", "By our own rule, a cell is partly crystallised if its cations' strongest Bragg peak is over half a perfect crystal's. Glassy ones have 0.15 to 0.4 of it, and some lie between.", "The hybrid's gaps of these glasses can miss those of real films by about 2 eV either way. Silica's is 9.9 eV against a measured 8.9 (Afanas'ev and Stesmans, 2000)."], "this_stack": {"electron_barrier_ev": 4.197, "hole_barrier_ev": 3.788, "r2scan_gap_at_one_k_point_ev": 0.854}, "mean_of_all_stacks": {"electron_barrier_ev": 4.31, "hole_barrier_ev": 3.673, "percent_with_a_gap": 90.0}, "partly_crystallised": false, "strongest_bragg_peak_of_the_cations": 0.163, "mean_atom_of_the_channel_faces": {"bonds_to_insulator_anions": 2.5, "bonds_to_insulator_cations": 0.25, "bonds_along_the_face": 0.0, "share_with_under_four_bonds": 0.0}, "largest_force_left_ev_angstrom": 0.305, "quench_ps": 13.8, "structure_from_learned_potential": {"lattice_angstrom": [[12.219, 0.0, 0.0], [0.0, 12.219, 0.0], [0.0, 0.0, 34.829]], "sites_fractional": [["In", 0.9736, 0.9534, 0.4322], ["In", 0.2216, 0.2641, 0.4486], ["In", 0.9779, 0.4852, 0.4352], ["In", 0.2902, 0.7713, 0.4345], ["In", 0.4842, 0.0265, 0.4277], ["In", 0.7338, 0.2127, 0.4538], ["In", 0.5454, 0.4905, 0.4346], ["In", 0.7232, 0.7285, 0.4409], ["As", 0.1245, 0.3815, 0.3959], ["As", 0.3458, 0.1445, 0.3906], ["As", 0.1317, 0.8637, 0.3922], ["As", 0.3994, 0.6217, 0.3975], ["As", 0.6454, 0.3487, 0.3912], ["As", 0.8714, 0.1218, 0.4009], ["As", 0.6231, 0.8841, 0.3963], ["As", 0.8624, 0.6261, 0.3937], ["In", 0.9988, 0.2472, 0.3527], ["In", 0.2471, 0.0003, 0.3491], ["In", 0.9948, 0.7443, 0.35], ["In", 0.2584, 0.5059, 0.3524], ["In", 0.4967, 0.2497, 0.3507], ["In", 0.75, 0.002, 0.3514], ["In", 0.5066, 0.7565, 0.3506], ["In", 0.7458, 0.4944, 0.35], ["As", 0.125, 0.125, 0.307], ["As", 0.375, 0.375, 0.307], ["As", 0.125, 0.625, 0.307], ["As", 0.375, 0.875, 0.307], ["As", 0.625, 0.125, 0.307], ["As", 0.875, 0.375, 0.307], ["As", 0.625, 0.625, 0.307], ["As", 0.875, 0.875, 0.307], ["In", 0.0, 0.0, 0.2631], ["In", 0.25, 0.25, 0.2631], ["In", 0.0, 0.5, 0.2631], ["In", 0.25, 0.75, 0.2631], ["In", 0.5, 0.0, 0.2631], ["In", 0.75, 0.25, 0.2631], ["In", 0.5, 0.5, 0.2631], ["In", 0.75, 0.75, 0.2631], ["As", 0.125, 0.375, 0.2193], ["As", 0.375, 0.125, 0.2193], ["As", 0.125, 0.875, 0.2193], ["As", 0.375, 0.625, 0.2193], ["As", 0.625, 0.375, 0.2193], ["As", 0.875, 0.125, 0.2193], ["As", 0.625, 0.875, 0.2193], ["As", 0.875, 0.625, 0.2193], ["In", 0.0, 0.25, 0.1754], ["In", 0.25, 0.0, 0.1754], ["In", 0.0, 0.75, 0.1754], ["In", 0.25, 0.5, 0.1754], ["In", 0.5, 0.25, 0.1754], ["In", 0.75, 0.0, 0.1754], ["In", 0.5, 0.75, 0.1754], ["In", 0.75, 0.5, 0.1754], ["As", 0.125, 0.125, 0.1316], ["As", 0.375, 0.375, 0.1316], ["As", 0.125, 0.625, 0.1316], ["As", 0.375, 0.875, 0.1316], ["As", 0.625, 0.125, 0.1316], ["As", 0.875, 0.375, 0.1316], ["As", 0.625, 0.625, 0.1316], ["As", 0.875, 0.875, 0.1316], ["In", 0.9963, 0.0055, 0.0909], ["In", 0.2594, 0.2445, 0.0884], ["In", 0.9967, 0.4987, 0.0889], ["In", 0.2572, 0.744, 0.0887], ["In", 0.4911, 0.0092, 0.0902], ["In", 0.7541, 0.2493, 0.0893], ["In", 0.4864, 0.5106, 0.0866], ["In", 0.7504, 0.7463, 0.0901], ["As", 0.1346, 0.3826, 0.0494], ["As", 0.3988, 0.1442, 0.0428], ["As", 0.1307, 0.8808, 0.0518], ["As", 0.3764, 0.6432, 0.0353], ["As", 0.6242, 0.3791, 0.0484], ["As", 0.8819, 0.1293, 0.0455], ["As", 0.6129, 0.8697, 0.0531], ["As", 0.8616, 0.6162, 0.0429], ["In", 0.0351, 0.24, 0.0075], ["In", 0.2625, 0.0098, 0.0132], ["In", 0.9921, 0.7604, 0.0157], ["In", 0.2264, 0.5217, 0.0007], ["In", 0.5824, 0.2584, 0.9896], ["In", 0.75, 0.9842, 0.0144], ["In", 0.4977, 0.8035, 0.9914], ["In", 0.6979, 0.5265, 0.0], ["O", 0.1057, 0.6282, 0.9767], ["Si", 0.3188, 0.9627, 0.9276], ["Si", 0.8591, 0.5903, 0.7413], ["O", 0.6759, 0.0205, 0.5638], ["O", 0.6976, 0.1454, 0.7858], ["O", 0.3416, 0.3478, 0.7665], ["O", 0.529, 0.7948, 0.6219], ["Si", 0.4689, 0.2549, 0.4782], ["O", 0.2647, 0.1554, 0.7997], ["Si", 0.5432, 0.6936, 0.5925], ["Si", 0.9371, 0.5891, 0.5199], ["O", 0.3038, 0.3383, 0.8913], ["O", 0.8638, 0.6852, 0.7076], ["O", 0.3419, 0.0918, 0.9221], ["O", 0.2074, 0.6155, 0.5877], ["Si", 0.2261, 0.6372, 0.8759], ["Si", 0.0905, 0.6723, 0.5797], ["Si", 0.6365, 0.4654, 0.7497], ["O", 0.4234, 0.6342, 0.587], ["O", 0.0541, 0.1294, 0.7844], ["O", 0.2453, 0.4009, 0.9619], ["O", 0.9397, 0.5234, 0.6487], ["O", 0.0965, 0.1892, 0.6457], ["O", 0.5652, 0.9403, 0.7729], ["O", 0.8697, 0.6887, 0.8578], ["O", 0.8678, 0.8826, 0.9854], ["O", 0.0974, 0.9823, 0.6727], ["O", 0.6917, 0.5318, 0.4638], ["Si", 0.0177, 0.2888, 0.9163], ["O", 0.6621, 0.0822, 0.6366], ["O", 0.8926, 0.8959, 0.6883], ["O", 0.2646, 0.0706, 0.6359], ["Si", 0.1992, 0.5995, 0.7897], ["Si", 0.4032, 0.4499, 0.7882], ["O", 0.6998, 0.3323, 0.4989], ["Si", 0.7242, 0.9892, 0.5222], ["O", 0.2374, 0.9166, 0.5171], ["Si", 0.6488, 0.4775, 0.6005], ["Ga", 0.6238, 0.3038, 0.5453], ["O", 0.749, 0.0886, 0.4943], ["O", 0.9693, 0.0737, 0.7203], ["O", 0.6003, 0.0468, 0.7098], ["O", 0.1739, 0.7279, 0.7769], ["O", 0.4626, 0.2173, 0.8733], ["Si", 0.7981, 0.2834, 0.8683], ["O", 0.9203, 0.2827, 0.8856], ["O", 0.9186, 0.6411, 0.7784], ["Si", 0.5863, 0.124, 0.6715], ["O", 0.2006, 0.7322, 0.4813], ["Si", 0.4394, 0.7837, 0.8783], ["O", 0.6535, 0.4074, 0.9579], ["O", 0.1206, 0.0398, 0.8462], ["Si", 0.6481, 0.3682, 0.6742], ["O", 0.3028, 0.2791, 0.6524], ["O", 0.1381, 0.7091, 0.9015], ["Si", 0.4556, 0.1572, 0.9149], ["O", 0.7818, 0.4626, 0.603], ["O", 0.3557, 0.9154, 0.9707], ["Si", 0.769, 0.4425, 0.4853], ["Ga", 0.8655, 0.7426, 0.8095], ["Ga", 0.1804, 0.2462, 0.6943], ["O", 0.8745, 0.2363, 0.7577], ["O", 0.0596, 0.2765, 0.7274], ["O", 0.5538, 0.1737, 0.4547], ["O", 0.7265, 0.3804, 0.8872], ["O", 0.3198, 0.4977, 0.6352], ["O", 0.5852, 0.716, 0.4742], ["O", 0.8078, 0.3024, 0.8231], ["Si", 0.6326, 0.4362, 0.9121], ["O", 0.5105, 0.7393, 0.9169], ["O", 0.7513, 0.0012, 0.9182], ["O", 0.7373, 0.748, 0.9175], ["O", 0.1097, 0.2627, 0.4922], ["O", 0.0444, 0.8161, 0.9589], ["O", 0.0041, 0.5853, 0.5604], ["O", 0.4085, 0.1882, 0.5918], ["O", 0.8544, 0.3817, 0.4561], ["O", 0.4588, 0.1701, 0.767], ["O", 0.4199, 0.4051, 0.8318], ["Ga", 0.9944, 0.9667, 0.8415], ["O", 0.171, 0.6003, 0.8361], ["O", 0.1082, 0.7729, 0.5503], ["Si", 0.8065, 0.7928, 0.6869], ["O", 0.143, 0.1121, 0.9843], ["O", 0.7798, 0.3844, 0.6727], ["O", 0.7327, 0.1728, 0.8777], ["O", 0.8843, 0.7147, 0.5182], ["O", 0.3274, 0.5599, 0.7872], ["O", 0.5239, 0.4874, 0.7735], ["O", 0.4979, 0.2462, 0.5245], ["Si", 0.3664, 0.9242, 0.5051], ["Si", 0.1084, 0.0745, 0.9403], ["O", 0.5966, 0.449, 0.7059], ["Si", 0.3609, 0.164, 0.6328], ["O", 0.9126, 0.8544, 0.9048], ["O", 0.6018, 0.4437, 0.5596], ["O", 0.1846, 0.9703, 0.9285], ["O", 0.8498, 0.8497, 0.4597], ["O", 0.0517, 0.8683, 0.7351], ["Si", 0.7216, 0.1074, 0.5954], ["Ga", 0.579, 0.0897, 0.7633], ["O", 0.0145, 0.5683, 0.4839], ["O", 0.6232, 0.6031, 0.6113], ["O", 0.4468, 0.847, 0.7051], ["O", 0.7304, 0.5596, 0.7514], ["Si", 0.6273, 0.6814, 0.9277], ["O", 0.0227, 0.0857, 0.5227], ["O", 0.5943, 0.3994, 0.6335], ["O", 0.4364, 0.8171, 0.5179], ["Si", 0.7639, 0.2574, 0.7823], ["O", 0.4699, 0.2415, 0.9495], ["O", 0.3397, 0.7004, 0.8689], ["O", 0.9383, 0.3216, 0.6285], ["Ga", 0.9592, 0.0482, 0.5673], ["O", 0.6664, 0.1062, 0.9787], ["O", 0.6542, 0.9851, 0.8507], ["Si", 0.2406, 0.3993, 0.6449], ["O", 0.1747, 0.4029, 0.687], ["O", 0.0743, 0.0123, 0.5984], ["O", 0.9847, 0.0246, 0.9437], ["O", 0.3466, 0.2013, 0.4813], ["O", 0.0386, 0.2403, 0.5691], ["Si", 0.6408, 0.017, 0.9433], ["O", 0.0383, 0.7207, 0.6183], ["O", 0.5184, 0.7987, 0.8431], ["Si", 0.3368, 0.2125, 0.7642], ["Ga", 0.0636, 0.4374, 0.7284], ["Ga", 0.577, 0.894, 0.7218], ["O", 0.6227, 0.2436, 0.6862], ["O", 0.2234, 0.163, 0.5484], ["O", 0.6476, 0.5663, 0.9073], ["Si", 0.3165, 0.6185, 0.6136], ["Si", 0.424, 0.3449, 0.8723], ["O", 0.1477, 0.3777, 0.6128], ["O", 0.6438, 0.8957, 0.5051], ["O", 0.8492, 0.9279, 0.5317], ["Si", 0.5656, 0.7879, 0.5122], ["O", 0.6923, 0.8192, 0.7056], ["Ga", 0.4304, 0.7903, 0.6597], ["O", 0.374, 0.8906, 0.8948], ["O", 0.3715, 0.9188, 0.4574], ["O", 0.8521, 0.0858, 0.5991], ["Si", 0.1635, 0.0715, 0.8031], ["Ga", 0.6251, 0.8761, 0.8172], ["O", 0.0972, 0.391, 0.9056], ["Si", 0.0019, 0.9533, 0.7036], ["Ga", 0.9168, 0.6626, 0.6376], ["Si", 0.1092, 0.8435, 0.7758], ["O", 0.4569, 0.1259, 0.6615], ["O", 0.5448, 0.0598, 0.9165], ["O", 0.1861, 0.9501, 0.7842], ["O", 0.5984, 0.7293, 0.5522], ["O", 0.5094, 0.4124, 0.8989], ["O", 0.2533, 0.5389, 0.905], ["O", 0.7475, 0.8171, 0.7984], ["O", 0.6159, 0.9051, 0.9659], ["O", 0.9369, 0.6555, 0.9288], ["O", 0.6146, 0.662, 0.9745], ["Si", 0.9866, 0.1774, 0.748], ["O", 0.9255, 0.4828, 0.7273], ["O", 0.9683, 0.2978, 0.959], ["Si", 0.9415, 0.902, 0.9471], ["O", 0.8711, 0.0257, 0.8539], ["O", 0.3134, 0.7101, 0.647], ["O", 0.8038, 0.7525, 0.6424], ["O", 0.0311, 0.8713, 0.4926], ["Si", 0.0627, 0.6919, 0.9389], ["O", 0.2714, 0.1766, 0.7255], ["O", 0.8341, 0.5043, 0.5201], ["Si", 0.0535, 0.2842, 0.6119], ["Si", 0.7516, 0.042, 0.8724], ["Si", 0.8589, 0.7304, 0.8999], ["Si", 0.2244, 0.4141, 0.9167], ["Si", 0.1496, 0.8196, 0.5099], ["Si", 0.1061, 0.1886, 0.5305], ["Si", 0.1324, 0.0547, 0.6358], ["Ga", 0.37, 0.1571, 0.5419], ["O", 0.1324, 0.5114, 0.7655], ["O", 0.6953, 0.23, 0.5818], ["O", 0.6895, 0.3518, 0.764], ["O", 0.4227, 0.0285, 0.5233], ["O", 0.0075, 0.8463, 0.8097], ["O", 0.098, 0.1804, 0.9137], ["Si", 0.9031, 0.8364, 0.5025], ["O", 0.4548, 0.3784, 0.4642], ["Si", 0.8593, 0.4242, 0.6381]]}, "structure_after_r2scan": {"lattice_angstrom": [[12.219, 0.0, 0.0], [0.0, 12.219, 0.0], [0.0, 0.0, 34.829]], "sites_fractional": [["In", 0.9599, 0.9963, 0.4519], ["In", 0.2243, 0.243, 0.4396], ["In", 0.9741, 0.4761, 0.434], ["In", 0.2603, 0.7576, 0.4296], ["In", 0.4731, 0.0283, 0.4372], ["In", 0.7317, 0.2083, 0.4481], ["In", 0.5575, 0.5146, 0.4434], ["In", 0.7303, 0.7502, 0.4352], ["As", 0.1268, 0.383, 0.3941], ["As", 0.35, 0.134, 0.3895], ["As", 0.1074, 0.8818, 0.3993], ["As", 0.3923, 0.6172, 0.3979], ["As", 0.6365, 0.3619, 0.3946], ["As", 0.8713, 0.123, 0.3985], ["As", 0.6128, 0.8937, 0.397], ["As", 0.8616, 0.6233, 0.3939], ["In", 0.0005, 0.2503, 0.3524], ["In", 0.2374, 0.9902, 0.3511], ["In", 0.9955, 0.749, 0.353], ["In", 0.2593, 0.507, 0.3514], ["In", 0.4995, 0.2545, 0.352], ["In", 0.7496, 0.9998, 0.3516], ["In", 0.5003, 0.7526, 0.3524], ["In", 0.7434, 0.4928, 0.3503], ["As", 0.125, 0.125, 0.307], ["As", 0.375, 0.375, 0.307], ["As", 0.125, 0.625, 0.307], ["As", 0.375, 0.875, 0.307], ["As", 0.625, 0.125, 0.307], ["As", 0.875, 0.375, 0.307], ["As", 0.625, 0.625, 0.307], ["As", 0.875, 0.875, 0.307], ["In", 0.0, 0.0, 0.2631], ["In", 0.25, 0.25, 0.2631], ["In", 0.0, 0.5, 0.2631], ["In", 0.25, 0.75, 0.2631], ["In", 0.5, 0.0, 0.2631], ["In", 0.75, 0.25, 0.2631], ["In", 0.5, 0.5, 0.2631], ["In", 0.75, 0.75, 0.2631], ["As", 0.125, 0.375, 0.2193], ["As", 0.375, 0.125, 0.2193], ["As", 0.125, 0.875, 0.2193], ["As", 0.375, 0.625, 0.2193], ["As", 0.625, 0.375, 0.2193], ["As", 0.875, 0.125, 0.2193], ["As", 0.625, 0.875, 0.2193], ["As", 0.875, 0.625, 0.2193], ["In", 0.0, 0.25, 0.1754], ["In", 0.25, 0.0, 0.1754], ["In", 0.0, 0.75, 0.1754], ["In", 0.25, 0.5, 0.1754], ["In", 0.5, 0.25, 0.1754], ["In", 0.75, 0.0, 0.1754], ["In", 0.5, 0.75, 0.1754], ["In", 0.75, 0.5, 0.1754], ["As", 0.125, 0.125, 0.1316], ["As", 0.375, 0.375, 0.1316], ["As", 0.125, 0.625, 0.1316], ["As", 0.375, 0.875, 0.1316], ["As", 0.625, 0.125, 0.1316], ["As", 0.875, 0.375, 0.1316], ["As", 0.625, 0.625, 0.1316], ["As", 0.875, 0.875, 0.1316], ["In", 0.0028, 0.9994, 0.0892], ["In", 0.2609, 0.242, 0.0868], ["In", 0.9999, 0.4957, 0.0877], ["In", 0.2607, 0.7409, 0.0869], ["In", 0.4917, 0.0088, 0.0884], ["In", 0.7581, 0.2449, 0.0879], ["In", 0.4889, 0.5068, 0.0851], ["In", 0.7528, 0.7437, 0.0885], ["As", 0.1305, 0.3738, 0.046], ["As", 0.4021, 0.1449, 0.0395], ["As", 0.1365, 0.8768, 0.047], ["As", 0.3831, 0.6384, 0.033], ["As", 0.6252, 0.3693, 0.0448], ["As", 0.8854, 0.1208, 0.0425], ["As", 0.6168, 0.869, 0.05], ["As", 0.8678, 0.6153, 0.04], ["In", 0.0355, 0.2299, 0.0017], ["In", 0.2707, 0.0058, 0.0081], ["In", 0.0024, 0.7539, 0.0093], ["In", 0.2326, 0.5115, 0.9994], ["In", 0.6095, 0.2506, 0.983], ["In", 0.7602, 0.972, 0.0082], ["In", 0.5144, 0.8002, 0.9867], ["In", 0.7072, 0.5196, 0.9982], ["O", 0.1168, 0.6209, 0.9722], ["Si", 0.3355, 0.9538, 0.9231], ["Si", 0.864, 0.5592, 0.737], ["O", 0.6718, 0.0059, 0.5532], ["O", 0.7181, 0.1161, 0.7763], ["O", 0.3494, 0.3142, 0.769], ["O", 0.5043, 0.7718, 0.6102], ["Si", 0.475, 0.2669, 0.48], ["O", 0.2793, 0.1177, 0.8023], ["Si", 0.5325, 0.6641, 0.5853], ["Si", 0.9441, 0.5612, 0.5209], ["O", 0.3222, 0.3256, 0.891], ["O", 0.8662, 0.6501, 0.7011], ["O", 0.3617, 0.081, 0.9153], ["O", 0.2098, 0.5588, 0.5918], ["Si", 0.2445, 0.6203, 0.8717], ["Si", 0.1045, 0.6345, 0.5837], ["Si", 0.6458, 0.4311, 0.7428], ["O", 0.4219, 0.5885, 0.5808], ["O", 0.0722, 0.1018, 0.7832], ["O", 0.254, 0.3914, 0.9601], ["O", 0.9449, 0.482, 0.6483], ["O", 0.0724, 0.1425, 0.6283], ["O", 0.576, 0.9146, 0.7658], ["O", 0.8777, 0.67, 0.8514], ["O", 0.88, 0.874, 0.9764], ["O", 0.0734, 0.9413, 0.661], ["O", 0.7101, 0.5131, 0.4694], ["Si", 0.0318, 0.2788, 0.9093], ["O", 0.6581, 0.0468, 0.629], ["O", 0.8855, 0.8707, 0.6935], ["O", 0.2472, 0.0225, 0.6272], ["Si", 0.2116, 0.5728, 0.7851], ["Si", 0.4138, 0.4234, 0.7854], ["O", 0.7139, 0.3032, 0.4997], ["Si", 0.7299, 0.9595, 0.5152], ["O", 0.2478, 0.8883, 0.5186], ["Si", 0.653, 0.4669, 0.5967], ["Ga", 0.627, 0.2888, 0.5445], ["O", 0.7654, 0.0454, 0.4825], ["O", 0.9928, 0.0477, 0.7171], ["O", 0.5932, 0.0217, 0.7025], ["O", 0.1823, 0.6995, 0.7718], ["O", 0.4826, 0.2104, 0.8689], ["Si", 0.8127, 0.2718, 0.8618], ["O", 0.9381, 0.2754, 0.8766], ["O", 0.9244, 0.6163, 0.7723], ["Si", 0.5757, 0.0903, 0.6622], ["O", 0.2088, 0.7061, 0.4823], ["Si", 0.4543, 0.7718, 0.874], ["O", 0.6746, 0.4002, 0.9538], ["O", 0.1281, 1.0, 0.8458], ["Si", 0.6466, 0.3361, 0.6657], ["O", 0.2857, 0.2257, 0.6504], ["O", 0.1531, 0.6936, 0.8956], ["Si", 0.4765, 0.1446, 0.9095], ["O", 0.7847, 0.4581, 0.6018], ["O", 0.3725, 0.9103, 0.9665], ["Si", 0.7814, 0.4164, 0.4875], ["Ga", 0.8768, 0.7229, 0.8028], ["Ga", 0.218, 0.2325, 0.7016], ["O", 0.8974, 0.2117, 0.7551], ["O", 0.0825, 0.2483, 0.7262], ["O", 0.5526, 0.1826, 0.454], ["O", 0.7422, 0.3678, 0.8822], ["O", 0.3342, 0.4318, 0.6277], ["O", 0.5845, 0.6889, 0.4657], ["O", 0.8097, 0.2882, 0.8162], ["Si", 0.6524, 0.4279, 0.908], ["O", 0.5292, 0.7313, 0.912], ["O", 0.7693, 0.9829, 0.909], ["O", 0.7558, 0.7404, 0.9123], ["O", 0.0955, 0.2149, 0.4761], ["O", 0.0576, 0.8069, 0.9513], ["O", 0.0125, 0.5632, 0.5607], ["O", 0.3709, 0.1578, 0.5834], ["O", 0.861, 0.3615, 0.4547], ["O", 0.4791, 0.1443, 0.772], ["O", 0.4307, 0.3988, 0.8306], ["Ga", 0.0005, 0.926, 0.8437], ["O", 0.1929, 0.5763, 0.8319], ["O", 0.1495, 0.7329, 0.5572], ["Si", 0.8087, 0.7653, 0.683], ["O", 0.147, 0.1037, 0.9785], ["O", 0.7798, 0.3347, 0.663], ["O", 0.7522, 0.1584, 0.8715], ["O", 0.8801, 0.682, 0.5182], ["O", 0.3391, 0.5327, 0.7793], ["O", 0.5344, 0.4475, 0.7677], ["O", 0.499, 0.2326, 0.525], ["Si", 0.3644, 0.9008, 0.4977], ["Si", 0.121, 0.0664, 0.9339], ["O", 0.6066, 0.4198, 0.6987], ["Si", 0.3418, 0.1154, 0.6249], ["O", 0.9356, 0.8408, 0.8944], ["O", 0.6151, 0.4328, 0.5545], ["O", 0.2018, 0.9636, 0.9247], ["O", 0.8719, 0.8345, 0.4608], ["O", 0.0672, 0.842, 0.7298], ["Si", 0.7186, 0.0824, 0.5888], ["Ga", 0.5929, 0.0636, 0.7574], ["O", 0.0195, 0.5495, 0.4838], ["O", 0.6202, 0.5904, 0.6083], ["O", 0.4491, 0.8195, 0.6974], ["O", 0.7357, 0.5287, 0.7464], ["Si", 0.6456, 0.6734, 0.9234], ["O", 0.0017, 0.0535, 0.5101], ["O", 0.5949, 0.3828, 0.6266], ["O", 0.4471, 0.8059, 0.5117], ["Si", 0.7797, 0.2309, 0.7757], ["O", 0.4921, 0.2256, 0.945], ["O", 0.3562, 0.6863, 0.8645], ["O", 0.9313, 0.2972, 0.6113], ["Ga", 0.9483, 0.0007, 0.5583], ["O", 0.6942, 0.1001, 0.9695], ["O", 0.6668, 0.9747, 0.8416], ["Si", 0.2361, 0.3523, 0.6389], ["O", 0.1854, 0.3753, 0.683], ["O", 0.0677, 0.9634, 0.5851], ["O", 0.9981, 0.0136, 0.9333], ["O", 0.3475, 0.2239, 0.4807], ["O", 0.0412, 0.2129, 0.5547], ["Si", 0.6636, 0.0077, 0.9359], ["O", 0.0526, 0.6791, 0.6229], ["O", 0.5314, 0.7862, 0.8382], ["Si", 0.3547, 0.1784, 0.7691], ["Ga", 0.0702, 0.4094, 0.7254], ["Ga", 0.5783, 0.8669, 0.7152], ["O", 0.5994, 0.2155, 0.6742], ["O", 0.2133, 0.1102, 0.5293], ["O", 0.668, 0.5581, 0.9029], ["Si", 0.3279, 0.5596, 0.612], ["Si", 0.4404, 0.3365, 0.8708], ["O", 0.1444, 0.3338, 0.6069], ["O", 0.6589, 0.8557, 0.4992], ["O", 0.8505, 0.8967, 0.5311], ["Si", 0.568, 0.757, 0.5055], ["O", 0.6871, 0.7837, 0.6971], ["Ga", 0.4323, 0.7496, 0.6546], ["O", 0.3874, 0.8774, 0.8907], ["O", 0.3573, 0.8926, 0.4508], ["O", 0.8492, 0.0615, 0.5897], ["Si", 0.1738, 0.0368, 0.8038], ["Ga", 0.6387, 0.8581, 0.8111], ["O", 0.1133, 0.3815, 0.9012], ["Si", 0.0044, 0.924, 0.7001], ["Ga", 0.9262, 0.6258, 0.6413], ["Si", 0.1178, 0.8158, 0.7717], ["O", 0.4484, 0.0778, 0.6489], ["O", 0.5652, 0.0467, 0.9093], ["O", 0.1963, 0.9195, 0.7821], ["O", 0.5895, 0.6895, 0.5442], ["O", 0.5278, 0.405, 0.8962], ["O", 0.2724, 0.5261, 0.9022], ["O", 0.7578, 0.7954, 0.791], ["O", 0.6375, 0.9004, 0.9614], ["O", 0.9521, 0.6446, 0.9224], ["O", 0.6312, 0.6565, 0.9701], ["Si", 0.0074, 0.148, 0.7465], ["O", 0.931, 0.4506, 0.7244], ["O", 0.976, 0.2829, 0.9511], ["Si", 0.9556, 0.8917, 0.9386], ["O", 0.883, 0.0082, 0.843], ["O", 0.3362, 0.6407, 0.6484], ["O", 0.8242, 0.7318, 0.6382], ["O", 0.041, 0.8323, 0.5047], ["Si", 0.0778, 0.6808, 0.9333], ["O", 0.2992, 0.1428, 0.7282], ["O", 0.8534, 0.4649, 0.523], ["Si", 0.0459, 0.245, 0.5997], ["Si", 0.7668, 0.0279, 0.8636], ["Si", 0.874, 0.7153, 0.8931], ["Si", 0.2392, 0.4026, 0.9147], ["Si", 0.1644, 0.7844, 0.5153], ["Si", 0.0963, 0.1525, 0.5169], ["Si", 0.1131, 0.0141, 0.6246], ["Ga", 0.3596, 0.1403, 0.5311], ["O", 0.1408, 0.4839, 0.7619], ["O", 0.6899, 0.2078, 0.5808], ["O", 0.7052, 0.3173, 0.7527], ["O", 0.4212, 0.0201, 0.5036], ["O", 0.0146, 0.8177, 0.8048], ["O", 0.1135, 0.1713, 0.9065], ["Si", 0.9133, 0.8009, 0.5036], ["O", 0.4764, 0.3935, 0.4716], ["Si", 0.8612, 0.3921, 0.6317]]}, "definitions": "The barrier for holes is the channel's valence edge less the insulator's, and that for electrons is the insulator's conduction edge less the channel's. By our own rule, the glass's valence edge passes over one filled level for every 20 anions, which in oxides usually puts it 0.2 to 0.7 eV under the highest, and with nitrogen can put it further. Its conduction edge passes over up to as many empty levels that are spread over fewer than ten atoms.", "run_times": ["r²SCAN and HSE06 on the channel's crystal in our DFT code (8 atoms): 52 s on 16 vCPUs (AMD EPYC).", "melt, quench and vibrations of the glass with PET-MAD, 6 runs (116 atoms): 928 to 2,333 s each on 4 vCPUs (AMD EPYC, Intel Xeon).", "r²SCAN relaxation of the glass in our DFT code, 6 runs (116 atoms): 116 to 770 s each on 16 vCPUs (AMD EPYC, Intel Xeon).", "levels of the glass in our DFT code, once with HSE06 and twice with dielectric-dependent PBE0, 6 runs (116 atoms): 387 to 1,150 s each on 16 vCPUs (AMD EPYC, Intel Xeon).", "melt and quench of the insulator on the channel with PET-MAD, 10 runs (274 atoms): 625 to 1,544 s each on 16 vCPUs (AMD EPYC, Intel Xeon).", "r²SCAN relaxation of the stack in our DFT code, 10 runs (274 atoms): 348 to 526 s each on 16 vCPUs (AMD EPYC, Intel Xeon)."]}